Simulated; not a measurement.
{"formula": "ZrO2", "space_group": "Fm-3m", "property": "relaxed structure and ground state", "method": {"name": "PBEsol", "program": "dft", "in_general": "The crystal is relaxed with density functional theory in a plane-wave PAW code, using PBEsol, a GGA functional, with spin. DFT starts from a learned potential's guess (PET-MAD or PET-OMat) where that lies near the starting structure, and from the starting structure too where the guess goes far. A few collinear magnetic orders are tried wherever a moment survives, and the relaxation keeps the starting symmetry unless such an order lowers it. All this is at 0 K, for perfectly ordered crystals, without zero-point energy, spin–orbit coupling, a Hubbard U or long-range dispersion forces.", "caveats": ["Pure ZrO₂ is cubic only when very hot. Cubic crystals measured at room temperature usually hold Y or Ca, with O vacancies. This is the pure oxide."]}, "values": {"volume_Å3_per_atom": 10.82, "density_g_per_cm3": 6.3, "formation_energy_eV_per_atom": -3.474, "band_gap_eV": 3.33, "least_direct_gap_eV": 3.76, "magnetic_order": "none"}, "structure": {"cell": {"a": 5.064}, "sites": [["Zr", "4a", 0, 0, 0], ["O", "8c", 0.25, 0.25, 0.25]], "relaxed_in": "PBEsol", "starting_structure": "a measured one from the Crystallography Open Database", "before_relaxation": {"space_group": "Fm-3m", "cell": {"a": 5.09}, "sites": [["Zr", "4a", 0, 0, 0], ["O", "8c", 0.25, 0.25, 0.25]]}}, "measured": ["Measured at an unlisted temperature: a = 5.090 Å (Katz, Journal of the American Ceramic Society 54, 531, 1971; COD 1521753). The relaxed volume is 1.5% smaller."], "notes_on_the_results": {"notes": ["Relaxed ZrO₂: space group Fm-3m, 3 atoms in the primitive cell, 10.82 Å³ per atom, 6.30 g/cm³", "Neighbours: Zr has 8 O at 2.19 Å [ZrO₈ cube]. O has 4 Zr at 2.19 Å. The shortest Zr–Zr distance is 3.58 Å.", "Formation energy: −3.474 eV per atom, from hcp Zr (space group P6_3/mmc) and O₂ molecules.", "Magnetism: no moments survive from a start with parallel spins.", "Band gap (PBEsol): 3.33 eV, indirect, from X to Γ. The least direct gap is 3.76 eV, at X."]}, "run_times": {"this_calculation": ["PBEsol single point, 2 runs (3 atoms): 1 s (11×11×11 k-mesh) and 2 s (7×7×7 k-mesh, spin-polarised) on 4 vCPUs (Intel Xeon).", "PBEsol relaxation (3 atoms, 7×7×7 k-mesh, 4 steps): 2 s on 4 vCPUs (Intel Xeon).", "PBEsol single point with band energies, 2 runs (3 atoms, 7×7×7 k-mesh): 1 s (bands at 5 k-points) and 2 s (bands at 73 k-points) on 4 vCPUs (Intel Xeon).", "Together these used 32 vCPU-seconds."]}}